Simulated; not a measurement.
{"formula": "Na2Y2ZrSe6", "space_group": "C2/m", "property": "orbital make-up of the electronic states", "method": {"name": "r²SCAN+rVV10, with Löwdin's projections of the states", "program": "our DFT code", "known_error": "In our tests on 61 crystals, our DFT code and VASP agreed within 0.05 eV on a centre and 1 point on a share nine times in ten, but another choice of orbitals often changes a share by 10 to 60% of itself, and typically moves a centre by 0.1 eV, or by 0.3 for an early metal's d and 0.7 for a metal's p."}, "notes": ["Our DFT code projects the states on free atoms' orbitals, made orthogonal by Löwdin's method, and our own script averages over energy, so counts and shares are approximate.", "A shell's centre is the mean energy of the middle 80% of its filled states, over all its element's atoms, and its marks are the means around their 10% and 90% points. Its count includes its share of the bonds, so a formally empty shell has one too.", "Energies are from the valence-band top, and states are counted down to −17 eV. A shell may have gaps between its marks, so its centre is a mean and needn't be a level. Weight in a distant band can pull a mark far out, and the centre too.", "The shares of the highest filled and the lowest empty state are means over any states that are degenerate with them. Those within 0.3 eV can differ, since a flatter band nearby can outweigh that state.", "The rest of the states lies in shells that aren't named, such as most elements' outer s, or in no orbital, as between the atoms. Most metals' empty p shells aren't projected on, so their neighbours' counts and shares take in part of that weight.", "The d shell of Y is wide enough to take in part of the neighbours' states, so its weight in the filled states can be too high.", "These states are calculated without spin–orbit coupling, which would split Se 4p.", "The remaining notes are on the crystal's structure and ground state.", "The gap in r²SCAN+rVV10 is typically 20 to 30% too narrow, by our tests."], "values": {"filled_shells": {"Y 4d": {"electrons_per_atom": 1.8, "centre_eV": null, "lower_mark_eV": null, "upper_mark_eV": -1.1}, "Zr 4d": {"electrons_per_atom": 2.6, "centre_eV": null, "lower_mark_eV": null, "upper_mark_eV": -1.6}, "Se 4p": {"electrons_per_atom": 4.8, "centre_eV": -1.87, "lower_mark_eV": -3.2, "upper_mark_eV": -0.7}}, "shares_within_0.3_eV_of_the_valence_band_top_percent": {"Se 4p": 95, "Y 4d": 2, "Zr 4d": 1, "the rest": 2}, "shares_within_0.3_eV_of_the_conduction_band_bottom_percent": {"Zr 4d": 51, "Y 4d": 27, "Se 4p": 13, "the rest": 8}, "shares_of_the_highest_filled_state_percent": {"Se 4p": 98, "the rest": 1}, "shares_of_the_lowest_empty_state_percent": {"Zr 4d": 46, "Y 4d": 33, "Se 4p": 12, "the rest": 8}}, "structure": {"cell": {"a": 6.994, "b": 12.012, "c": 7.269, "beta": 108.92}, "sites": [["Na", "4g", 0, 0.1704, 0], ["Y", "4h", 0, 0.3336, 0.5], ["Zr", "2c", 0, 0, 0.5], ["Se", "4i", 0.2401, 0, 0.2726], ["Se", "8j", 0.2372, 0.1591, 0.729]], "relaxed_in": "r²SCAN+rVV10", "starting_structure": "a calculated one from the Alexandria database"}, "ground_state": {"method": "r²SCAN+rVV10", "program": "our DFT code", "energy_above_hull_meV_per_atom": 24, "magnetic_order": "none"}, "notes_on_the_results": {"notes": ["Part of Y 4d lies far down, among the s bands, which pull its lower mark down to −10.9 eV, and can pull its centre too, which comes out at −2.92 eV, so neither is given as a value.", "Part of Zr 4d lies far down, among the s bands, which pull its lower mark down to −8.2 eV, and can pull its centre too, which comes out at −2.67 eV, so neither is given as a value."]}, "run_times": {"this_property": ["Our DFT code, r²SCAN+rVV10 single point with density of states (11 atoms, 100 k-points, 800-point k-mesh for the density of states): 27 s on 16 vCPUs (AMD EPYC)."]}}